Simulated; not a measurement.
{"formula": "Sb2(SO4)3", "space_group": "R-3c", "property": "Bader charges", "method": {"name": "r²SCAN, with Bader's analysis of the density", "program": "our DFT code", "known_error": "In our tests on over 100 crystals, our DFT code's and VASP's mean charges of an element differed by 0.01 e in the median, and by about 0.3 e at most, in perchlorates, where our DFT code's match a calculation with all the electrons."}, "notes": ["Sites are numbered by element in the order of the structure's list, and are given only where an element's atoms differ by 0.05 e or more.", "A Bader charge is not an oxidation state: in a salt it's usually smaller, and in an alloy it also counts how the atoms share the space.", "Our own script averages the atoms' charges, and gives any maximum of the density on a bond between two like atoms of a non-metal or metalloid to those atoms.", "The values leave out spin–orbit coupling.", "The remaining notes are on the crystal's structure and ground state.", "The gap in r²SCAN is typically 20 to 30% too narrow, by our tests.", "With spin–orbit coupling a gap in r²SCAN is usually too narrow, so it needn't be nearer the real one than the gap without."], "caution": "The crystal's structure or ground state is in some doubt; see the notes after the results.", "structure": {"cell": {"a": 9.269, "c": 20.336}, "sites": [["Sb", "12c", 0, 0, 0.1477], ["S", "18e", 0.3459, 0, 0.25], ["O", "36f", -0.0008, 0.2627, 0.3104], ["O", "36f", -0.0364, 0.1468, 0.9185]], "relaxed_in": "r²SCAN", "starting_structure": "a calculated one from the Materials Project"}, "values": {"mean_charges_e": {"Sb": 2.17, "S": 4.08, "O": -1.38}, "charges_of_unlike_sites_e": {"O1": -1.41, "O2": -1.36}, "mean_basin_volumes_Å3": {"Sb": 19.0, "S": 3.6, "O": 16.2}}, "ground_state": {"method": "r²SCAN", "program": "our DFT code", "energy_above_hull_meV_per_atom": 18, "magnetic_order": "none"}, "notes_on_the_results": {"notes": ["The basins leave out 4% of the cell, where the density is under 0.001 electrons per bohr³.", "The remaining notes are on the crystal's structure and ground state.", "The crystal's relaxation moved far from the starting structure.", "The crystal lies 18 meV per atom above another structure of this formula, one from OQMD in space group P2_1/c."]}, "run_times": {"this_property": ["Our DFT code, r²SCAN single point with Bader charges (34 atoms, 80 k-points): 23 s on 16 vCPUs (Intel Xeon)."]}}